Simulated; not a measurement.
{"material": "amorphous Si₇₇H₂₃ at 2.113 g/cm³", "nominal_atomic_percent": {"H": 23.0, "Si": 77.0}, "how_its_cells_were_made": "Learned potentials (NEPs) cooled 6 melts of about 122 atoms (starting temperature 2000 to 2300 K) at 4.8 to 300 K/ps, at the stated density. Of several coolings of each, the amorphous one of lowest energy was annealed by the learned potential PET-MAD. The amorphous ones were 5 from NEP89 and 1 from the NEP fitted to PBEsol. VASP, in r²SCAN+rVV10 without spin, then relaxed each glass's atoms at 0 K. Springs hindered gas molecules from forming while it was hot. The density is an input. So fast a quench leaves far more dangling bonds than a real film has, and the composition may really crystallise or unmix.", "cell": "Number 1 of 6. One cell's values scatter about the glass's.", "atoms_in_the_cell": {"H": 28, "Si": 93}, "structure": {"method": "A learned potential's quench, last relaxed in r²SCAN+rVV10 by our DFT code.", "cubic_cell_side_angstrom": 12.754, "positions_angstrom": {"H": [[6.62, 8.98, 12.52], [1.1, 6.44, 7.59], [2.14, 12.63, 9.61], [0.83, 9.41, 6.15], [1.69, 2.32, 10.43], [11.13, 4.2, 12.06], [0.59, 2.42, 1.63], [2.97, 11.02, 5.54], [9.02, 0.62, 0.09], [2.82, 8.71, 6.7], [9.04, 2.34, 3.02], [11.77, 1.6, 8.69], [7.02, 9.7, 1.61], [1.91, 4.53, 2.94], [1.22, 8.18, 4.54], [10.78, 0.89, 1.64], [5.16, 8.86, 1.15], [2.74, 5.36, 6.69], [10.91, 3.32, 10.07], [1.96, 3.11, 12.65], [11.29, 9.48, 6.99], [10.61, 5.66, 9.63], [12.01, 4.6, 4.04], [12.75, 1.64, 11.08], [8.54, 4.5, 3.49], [0.1, 5.5, 1.41], [4.23, 8.81, 3.92], [1.75, 10.11, 3.1]], "Si": [[5.97, 5.66, 11.63], [7.95, 5.07, 10.53], [7.07, 6.08, 8.64], [10.36, 10.2, 11.18], [4.99, 7.9, 4.85], [2.04, 12.33, 0.88], [2.77, 5.09, 9.76], [12.19, 3.62, 5.16], [4.46, 4.0, 10.92], [10.8, 9.87, 4.58], [8.18, 12.06, 2.95], [11.72, 0.22, 3.3], [5.95, 12.73, 12.69], [0.28, 11.5, 12.42], [8.77, 7.31, 7.69], [0.88, 1.09, 2.26], [4.71, 11.64, 3.36], [7.63, 10.79, 4.83], [11.22, 10.45, 0.66], [7.74, 1.63, 2.88], [1.9, 12.04, 5.41], [2.15, 5.12, 4.31], [8.13, 2.98, 11.52], [10.84, 1.81, 4.85], [3.69, 0.39, 12.11], [8.04, 9.51, 8.02], [4.96, 10.95, 9.71], [11.69, 8.18, 0.83], [5.93, 4.3, 5.24], [5.59, 2.91, 9.21], [0.69, 6.85, 1.73], [2.25, 1.26, 4.13], [4.12, 8.09, 7.1], [10.99, 4.19, 7.08], [1.36, 3.31, 9.36], [0.11, 7.29, 8.3], [2.87, 10.63, 2.26], [10.34, 1.31, 0.28], [2.2, 2.25, 7.52], [9.32, 10.61, 6.36], [10.31, 11.24, 2.67], [6.66, 6.14, 1.09], [11.86, 0.51, 11.42], [4.39, 1.32, 3.24], [11.83, 3.07, 8.93], [5.58, 11.33, 5.69], [5.7, 4.58, 7.55], [6.76, 2.11, 0.7], [3.61, 0.02, 9.76], [9.94, 12.41, 7.71], [4.7, 2.97, 1.52], [0.46, 11.18, 8.79], [6.81, 12.14, 10.58], [10.77, 6.23, 8.26], [3.57, 9.92, 11.33], [7.45, 1.56, 9.76], [1.07, 0.22, 7.35], [6.1, 2.05, 4.6], [12.5, 11.42, 4.88], [7.3, 8.48, 11.3], [8.24, 10.3, 10.27], [12.73, 9.39, 7.37], [3.73, 9.02, 0.77], [2.32, 6.72, 11.27], [0.48, 7.89, 10.52], [10.9, 7.51, 4.3], [4.61, 5.36, 1.93], [6.05, 0.7, 6.54], [3.72, 5.82, 7.73], [3.5, 8.16, 9.82], [9.19, 2.96, 6.17], [7.65, 8.07, 2.12], [1.28, 10.16, 10.76], [3.37, 2.66, 12.45], [1.69, 3.12, 5.43], [8.87, 6.94, 5.4], [0.54, 6.93, 4.08], [8.18, 4.74, 4.92], [9.98, 3.59, 0.04], [9.95, 7.37, 2.13], [8.2, 1.26, 7.56], [11.15, 11.85, 9.69], [9.0, 6.78, 11.68], [5.69, 7.36, 10.08], [7.27, 8.41, 4.39], [11.05, 7.95, 11.36], [2.9, 6.79, 0.81], [5.61, 9.84, 7.67], [11.71, 0.3, 6.39], [4.41, 5.75, 4.18], [4.32, 1.44, 8.04], [6.4, 11.27, 1.75], [8.97, 5.56, 0.99]]}}, "density": {"method": "It's an input.", "g_per_cm3": 2.11}, "pressure": {"method": "The static pressure at that density, in r²SCAN+rVV10 by our DFT code.", "known_error": "It was within 1.5 GPa of VASP's in 19 films. It depends on the quench, and isn't a prediction of a deposited film's stress.", "gpa": 1.4}, "thermal_conductivity": {"method": "Calculated by the harmonic theory of Allen and Feldman, in r²SCAN+rVV10 without spin, by our plane-wave PAW DFT code. That relaxed the cell's atoms again at its volume, to 0.003 eV/Å, and found its force constants by perturbation theory, at 500 eV and the k-point (¼, ¼, ¼). They were interpolated to 4×4×4 wavevectors. The long-ranged forces of the Born charges are left out in this cell, where the filled and empty levels at that k-point, which may be a defect's, lie within 0.5 eV, and the levels there are smeared by 0.05 eV. A mode's diffusivity sums its couplings to the others by the heat flux, and we gave that sum's delta function a Gaussian's standard deviation of 1.1 meV, which is four spacings of the lower half of the modes. The modes have Bose–Einstein statistics, and the structure is frozen at every temperature. Anharmonicity, the long free paths of sound waves, any electrons' heat and a film's interfaces are left out.", "known_error": "It failed its check, and can read far too low. For 17 films of silicon nitride, silicon and carbon at room temperature, it gave a median 0.7 of the measured value, and 0.4 to 1.0 for eight in ten. It told them apart no better than one constant does. Hydrogenated silicon came out at a third of the measured value, and a bulk diamond-like carbon at under a tenth. Three carbon films read 0.8 to 1.5 at room temperature, and 0.4 to 0.9 at 100 K.", "cautions": ["Some of these results are doubtful; see the notes after them."], "at_300_k_w_per_m_k": 0.584, "along_x_y_and_z_at_300_k_w_per_m_k": [0.573, 0.581, 0.598], "by_temperature_w_per_m_k": {"100 K": 0.361, "150 K": 0.464, "200 K": 0.524, "250 K": 0.561, "300 K": 0.584, "400 K": 0.61, "500 K": 0.624, "600 K": 0.631}, "notes_on_the_results": {"cautions": ["In this cell, halving or doubling the Gaussian changes the value at 100 K by 12%."]}}, "run_times": ["r²SCAN+rVV10 relaxation, perturbation theory and Allen–Feldman sums in our DFT code (121 atoms): 1,721 s on 16 vCPUs (AMD EPYC)."]}